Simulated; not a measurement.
{"formula": "InPS4", "space_group": "I-4", "property": "quasiparticle band gap", "method": {"name": "G₀W₀ from r²SCAN, without phonons or spin–orbit coupling, but for the values that name the coupling", "program": "dft", "known_error": "In our tests on 16 semiconductors with heavy atoms, none an oxide, G₀W₀ from r²SCAN missed the measured band gap by 0.2 eV on average without spin–orbit coupling, and by 0.13 with it."}, "notes": ["For the gap with spin–orbit coupling, each band edge is moved as the coupling moves it in r²SCAN.", "Excitons absorb light below this gap: by some tens of meV in a covalent semiconductor, by up to several tenths of an eV in an oxide, and by 1 to 4 eV where molecular ions or separate groups, such as NO₂⁻ or VO₄³⁻, hold them.", "The DFT code gives the quasiparticle levels, and our own scripts extrapolate them in plane waves and k-points and interpolate them onto a denser mesh of k-points.", "Coordinates of k are in the reciprocal axes of the conventional cell."], "caution": "The crystal's structure or ground state is in some doubt; see the notes after the results.", "values": {"band_gap_eV": 3.95, "gap_type": "indirect", "valence_top_at": "zone-boundary point k = (0.5, 0.5, 0)", "conduction_bottom_at": "Γ", "least_direct_gap_eV": 4.12, "least_direct_gap_at": "zone-boundary point k = (0.5, 0.5, 0)", "numerical_error_eV": 0.06, "quasiparticle_weight_at_valence_top": 0.76, "quasiparticle_weight_at_conduction_bottom": 0.79, "gap_between_the_same_states_in_r²SCAN_eV": 2.87, "gap_between_the_same_states_with_bare_exchange_eV": 9.7, "band_gap_with_spin_orbit_eV": 3.95, "least_direct_gap_with_spin_orbit_eV": 4.13}, "measured": ["Measured: band gap 3.44 eV."], "structure": {"cell": {"a": 5.757, "c": 9.043}, "sites": [["In", "2a", 0, 0, 0], ["P", "2c", 0, 0.5, 0.25], ["S", "8g", 0.1953, 0.2688, 0.3693]], "relaxed_in": "r²SCAN", "starting_structure": "a measured one from the Crystallography Open Database"}, "ground_state": {"method": "r²SCAN", "program": "dft", "energy_above_hull_meV_per_atom": 0, "band_gap_eV": 2.87, "magnetic_order": "none"}, "notes_on_the_results": {"notes": ["On 32 k-points, with the screening and the empty bands cut off at 100 eV, G₀W₀'s gap is an unconverged 3.89 eV. Extrapolating the mesh, from 16 and 32 points, changes that by +0.01 eV. Extrapolating the basis, by runs with harder PAW files and cutoffs of up to 260 eV on a coarser mesh, and by a remainder that is fitted to higher cutoffs in small cells, changes it by +0.05 eV. The numerical error is about ±0.06 eV, mostly from the basis.", "Spin–orbit coupling changes r²SCAN's gap by under 0.02 eV.", "The remaining notes are on the crystal's structure and ground state.", "Learned potentials relaxed some other structures of this formula and put them higher, and DFT didn't calculate them, so one may still be lower."]}, "run_times": {"this_property": ["G₀W₀@r²SCAN quasiparticle energies with their ground state, 6 runs (6 atoms): from 5 s (4 k-points, 361 bands, 100 eV screening cutoff) to 23 s (4 k-points, 1,451 bands, 260 eV screening cutoff) on 4 vCPUs (AMD EPYC), summing to 70 s.", "r²SCAN single point with band energies (6 atoms, 4×4×4 k-mesh, bands at 6 k-points): 4 s on 4 vCPUs (AMD EPYC).", "r²SCAN+SOC single point with band energies (6 atoms, 4×4×4 k-mesh, with a search for the band edges over many further k-points): 6 s on 16 vCPUs (Intel Xeon).", "Together these used 6.5 vCPU-minutes."]}}